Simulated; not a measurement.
{"subject": "Segregation of Mg to the coincidence interface of Mo(110) with Al-terminated α-Al2O3(0001)", "series": ["Guests at the coincidence interface of Mo(110) with Al-terminated α-Al2O3(0001), in which the guest changes", "Mg at the interfaces of Mo (bcc), in which the other material or the faces that meet changes"], "method": "Plane-wave PAW r²SCAN, at a cutoff of 540 eV, with no spin–orbit coupling, zero-point energy or entropy. The periodic cell has 150 sites and one guest for every 0.77 nm² of the interface, 8.2 Å from its images. Its size is fixed, and its second interface, whose atoms are held, is 13.8 Å away across the Mo. The learned potential PET-MAD proposed forms at the interface from 34 starts. r²SCAN relaxed 7 of those forms, mostly the likeliest to be lowest. The perfect crystal, in a cell of 128 sites, was searched likewise. The starts had the guest both on sites and in holes, and an atom that it replaces goes to the perfect crystal. A guest beside a vacancy wasn't tried, and a large one may lie lower there. Nor was it tried on the sites of the Al2O3 or inside that, where it may lie lower. Relaxations ran to 0.015 eV/Å, looser than the program's default, on 5 k-points with a Gaussian smearing of 0.25 eV. Each energy is a single point on 31 k-points, at a smearing of 0.15 eV, with a search for lower electronic states, extrapolated to no smearing. In those the program solves a few k-points and interpolates to the rest, which isn't its default, and the search's trials take a coarser mesh. The other cells' meshes are about as dense. The other methods are such single points on r²SCAN's lowest structures, scaled to their own volume of Mo: PBEsol (510 eV, lengths × 0.9932) and RPBE (510 eV, lengths × 1.008). Neighbours are an element's atoms up to 1.25 times as far as its nearest. A segregation energy is a form's energy less that of the guest's lowest form in the perfect crystal, so a negative one means that the interface binds it. Whether the guest would dissolve or precipitate isn't tested.", "known_errors": "In our tests on 6 cases at interfaces, twice the area moved the lowest segregation energy by 0.04 eV on average (8% of the mean size, and at most 0.11 eV), and the change in the work of separation by 0.07 eV on average (8% of the mean size, and at most 0.18 eV). Harder searches on other potentials found a form over 0.05 eV lower, in the bulk or at the interface, in none of 20 random cases, and on the faces in 4 of 20. None of those tests had a compound wire or SiO2. ", "lab_check": "Too few measurements could be compared to pass or fail our segregation energies at interfaces. Against the only one, a loosely measured enthalpy at Al's interface with Al₂O₃, r²SCAN bound the guest too weakly, by 57% of the measured size.", "clean_interface": {"method": "r²SCAN", "surface_cells_of_wire_and_partner": [11, 4], "angle_between_their_shortest_lattice_vectors_deg": 7.1, "wire_strain_percent": 0, "partner_principal_strains_percent": [2.4, -3.9], "wire_thickness_A": 13.8, "partner_thickness_A": 10.2, "wire_atoms_in_a_full_layer": 11, "wire_atoms_added_at_the_interface": 4, "wires_outer_layers": [{"atoms": 4, "spacing_from_the_partners_first_layer_A": 0.72}, {"atoms": 11, "spacing_from_the_partners_first_layer_A": 2.68}], "pairs_across_the_interface": {"Mo-Al": {"shortest_A": 2.71, "within_3.3_A": {"pairs_per_nm2": 31.1, "mean_A": 3.03}}, "Mo-O": {"shortest_A": 1.98, "within_2.64_A": {"pairs_per_nm2": 14.2, "mean_A": 2.2}}}, "work_of_separation_J_m2": 2.13, "parted_face": "The faces keep the interface's own arrangement or number of atoms, so they aren't both perfect.", "work_of_adhesion_against_a_perfect_face_J_m2": 1.45, "work_of_parting_one_layer_within_the_wire_J_m2": 5.92, "found_by": "learned potentials' searches over translations and the number of the wire's atoms, with the lowest forms relaxed in r²SCAN. The orientation and termination were chosen, and the interface was kept sharp.", "works_between_the_materials": "They're of this form in a slab with the oxide's far face bare, since a second interface raises them."}, "in_the_perfect_crystal": [{"form": "in place of Mo", "r²SCAN": {"site_without_the_guest": {"neighbours": "14 Mo at a mean 2.91 Å", "Voronoi_volume_A3": 15.6}, "guest_to_neighbours_A": {"Mo": [2.78, 2.78, 2.78, 2.78, 2.78, 2.78, 2.78, 2.78, 3.12, 3.12, 3.12, 3.12, 3.12, 3.12]}, "guest_Voronoi_volume_A3": 16.2, "largest_move_of_the_host_A": 0.05, "guest_Bader_charge_e": 1.57}}], "at_the_interface": [{"form": "in place of Mo, 0.4 Å from the plane, towards the Al2O3", "such_places_per_nm2": 1.3, "r²SCAN": {"site_without_the_guest": {"neighbours": "3 O at a mean 2.23 Å, 5 Mo at a mean 2.74 Å and 4 Al at a mean 3.03 Å", "Voronoi_volume_A3": 13.7}, "guest_off_that_site_A": 0.37, "guest_to_neighbours_A": {"O": [1.92, 1.93, 2.19]}, "guest_Voronoi_volume_A3": 13.9, "largest_move_of_the_host_A": 0.16, "guest_Bader_charge_e": 1.67}}, {"form": "in place of Mo, 0.4 Å from the plane, towards the Al2O3", "such_places_per_nm2": 1.3, "r²SCAN": {"site_without_the_guest": {"neighbours": "3 O at a mean 2.20 Å, 4 Mo at a mean 2.66 Å and 5 Al at a mean 3.08 Å", "Voronoi_volume_A3": 13.8}, "guest_to_neighbours_A": {"O": [1.95, 1.97], "Mo": [2.68, 2.87, 2.97, 3.09]}, "guest_Voronoi_volume_A3": 14.0, "largest_move_of_the_host_A": 0.18, "guest_Bader_charge_e": 1.64, "segregation_energy_eV": -1.89}}, {"form": "interstitial, 0.5 Å from the plane, towards the Al2O3", "such_places_per_nm2": 1.3, "r²SCAN": {"nearest_site_of_the_clean_cell_A": 1.96, "guest_to_neighbours_A": {"O": [1.96, 2.08, 2.41], "Al": [2.54, 2.6, 2.79], "Mo": [2.69, 2.69, 2.81, 3.05]}, "guest_Voronoi_volume_A3": 13.8, "largest_move_of_the_host_A": 0.2, "guest_Bader_charge_e": 1.62, "segregation_energy_eV": -1.86}}, {"form": "in place of Mo, 0.6 Å from the plane, towards the Al2O3", "such_places_per_nm2": 1.3, "r²SCAN": {"site_without_the_guest": {"Voronoi_volume_A3": 13.6}, "guest_off_that_site_A": 0.62, "guest_to_neighbours_A": {"O": [1.86, 2.05, 2.17]}, "guest_Voronoi_volume_A3": 14.4, "guest_Bader_charge_e": 1.66, "segregation_energy_eV": -1.64}}, {"form": "in place of Mo, 0.3 Å from the plane, towards the Al2O3 (the tightest site)", "such_places_per_nm2": 1.3, "r²SCAN": {"site_without_the_guest": {"neighbours": "3 O at a mean 2.22 Å, 6 Mo at a mean 2.71 Å and 4 Al at a mean 2.88 Å", "Voronoi_volume_A3": 12.4}, "guest_to_neighbours_A": {"O": [1.99, 2.01], "Al": [2.52, 2.7, 2.86, 3.07], "Mo": [2.69, 2.74, 2.79, 2.9, 2.91, 3.15]}, "guest_Voronoi_volume_A3": 12.7, "largest_move_of_the_host_A": 0.17, "guest_Bader_charge_e": 1.63, "segregation_energy_eV": -1.4}}, {"form": "interstitial, 0.5 Å from the plane, towards the Al2O3", "such_places_per_nm2": 1.3, "r²SCAN": {"nearest_site_of_the_clean_cell_A": 1.92, "guest_to_neighbours_A": {"O": [1.98, 2.1], "Al": [2.52, 2.69, 3.05], "Mo": [2.61, 2.74, 2.77, 2.77, 2.97, 3.01]}, "guest_Voronoi_volume_A3": 12.6, "largest_move_of_the_host_A": 0.59, "guest_Bader_charge_e": 1.64, "segregation_energy_eV": -1.3}}, {"form": "in place of Mo, 1.6 Å from the plane (the roomiest site)", "such_places_per_nm2": 1.3, "r²SCAN": {"site_without_the_guest": {"neighbours": "11 Mo at a mean 2.89 Å, 1 Al at a mean 3.18 Å and 4 O at a mean 4.09 Å", "Voronoi_volume_A3": 17.9}, "guest_to_neighbours_A": {"Mo": [2.79, 2.8, 2.81, 2.85, 2.86, 2.9, 3.02, 3.03, 3.21, 3.28, 3.36], "Al": [3.1], "O": [3.49, 3.81, 4.1, 4.17]}, "guest_Voronoi_volume_A3": 19.6, "guest_Bader_charge_e": 1.51, "segregation_energy_eV": -0.2}}], "cohesion": {"method": "The cell is parted between its two materials by 13 Å of vacuum, with a dipole correction, and relaxed. The change in the work of separation is the guest's energy on the faces less that in its lowest form at the interface (Rice and Wang's measure), so a positive one strengthens it and a negative one embrittles it. This is ideal brittle parting, with no plasticity, and it matters only as far as the guest gathers there. r²SCAN relaxed 3 of the potential's forms on the faces. The two materials stay joined at the cell's second interface.", "lab_check": "This sort missed its lab check, of the sign of a guest's effect on adhesion. With the guest in the lowest form that counted on either face, r²SCAN (in some cases r²SCAN+rVV10) had the right sign in 12 of 13 cases where it lowers a measured adhesion, and in 6 of 11 where it raises one (3 of 11 before we found values on oxides' faces unsound, and stopped counting them). With the guest kept on the wire's face those were 9 of 13 and 9 of 11. Most of the measurements are loose, and a bare face can be far more reactive than a real one.", "with_the_guest_on_the_face_of_the_wire": {"form": "in place of Mo, 0.3 Å beyond the outermost plane of the face of Mo, which is only of adatoms", "r²SCAN": {"site_without_the_guest": {"neighbours": "4 Mo at a mean 2.57 Å"}, "guest_off_that_site_A": 0.39, "guest_to_neighbours_A": {"Mo": [2.8, 2.8, 2.95, 3.03, 3.21]}, "largest_move_of_the_host_A": 0.26, "guest_Bader_charge_e": 1.13, "change_in_work_function_eV": -0.06, "segregation_energy_eV": -2.17}, "at_this_coverage": {"r²SCAN": {"J_m2": 0.02, "percent_of_the_clean_work": 1.1}}}, "with_the_guest_on_the_face_of_the_other_material": "No value is given. In this cell a guest there can trade electrons with the wire, through the second interface, which it couldn't once they were parted. "}, "structure": {"about": "The lowest form at the interface, relaxed in r²SCAN, in Å, from the guest outwards. The interface is normal to z.", "cell": [[6.367, 5.145, 0.0], [-5.457, 7.718, 0.0], [0.177, 0.092, 24.071]], "atoms": "Mg 0.00 0.00 0.00; O -0.66 1.33 1.21; O -0.39 -1.59 1.03; O 1.77 0.45 1.20; Al 0.70 -2.69 0.06; Mo 0.81 1.21 -2.44; Mo 2.82 -0.06 -0.43; Al 0.85 1.70 2.14; Al -1.30 -0.13 2.55; Mo -1.07 -1.42 -2.38; O -2.66 -0.31 1.31; Al -1.65 2.59 0.43; Mo 1.70 -1.31 -2.31; Mo -1.91 1.15 -2.44; O 0.28 0.21 3.37; O 2.14 -2.66 1.16; Al -3.20 -1.80 0.51; O 1.45 3.26 1.20; Al -1.01 -2.92 2.16; Al 3.24 0.55 2.48; O -3.15 2.44 1.29; O -1.79 -1.74 3.39; O 0.03 -4.10 1.10; O -2.27 1.14 3.44; O -2.52 -3.27 1.22; O 4.12 -0.78 1.18; Al -3.67 0.95 2.14; O 0.46 -2.75 3.36; O 0.00 2.81 3.35; Mo 3.60 -2.50 -0.42; Mo -0.19 3.67 -2.42; O -0.92 4.18 1.18; O 2.71 -1.04 3.37; Mo 3.55 1.22 -2.39; O 2.25 1.81 3.41; Al 1.13 -1.19 4.25; Mo -0.10 -0.09 -4.58; Mo -3.75 -1.36 -2.31; Mo 0.75 4.54 -0.39; Mo -0.09 -3.97 -2.41; Al 3.52 -2.24 2.28; Al 1.50 -4.08 2.47; Al 0.90 1.56 4.78; Al 0.57 4.39 2.56; Mo 2.59 -3.96 -2.30; Al -1.58 2.67 4.28; Mo 2.63 -0.10 -4.59; Mo -4.64 1.14 -2.31; Mo -1.06 2.48 -4.60; Mo 4.57 -1.36 -2.42; Mo 0.81 -2.67 -4.56; Mo -2.85 -0.09 -4.58; O -5.27 0.70 1.26; O -4.25 -0.43 3.42; Mo 1.70 2.48 -4.60; Mo -1.92 -2.64 -4.59; Al -0.92 -2.93 4.77; O -1.53 -4.31 3.36; Al -0.60 -5.64 0.37; O -0.25 -1.40 5.59; Al -3.40 -1.82 4.30; O -0.71 1.45 5.59; O -2.44 4.08 3.41; O 1.74 0.18 5.60; O -4.56 2.13 3.36; Al -3.65 0.92 4.78; O -2.81 -0.49 5.58; Mo 3.52 -2.67 -4.58; O 2.01 -2.38 5.59; Mo -3.76 2.47 -4.61; Al 3.63 -2.29 4.84; O 1.56 3.10 5.58; O -0.48 5.64 3.41; Al -1.29 -0.16 6.62; O -2.98 2.48 5.54; O -2.54 -3.05 5.59; Mo 0.83 5.05 -4.59; O -0.96 4.02 5.56; Mo 0.80 1.19 -6.81; Mo -1.02 -1.38 -6.79; Mo -1.01 -5.22 -4.59; O -0.07 -4.31 5.57; O 4.29 -0.73 5.56; Al 1.18 -1.22 6.88; Al -0.67 -5.68 4.27; Mo 1.71 -1.38 -6.81; Mo -1.92 1.18 -6.82; Al 3.28 0.52 6.62; Al -1.58 2.60 6.85; O -5.27 0.83 5.57; Mo 3.53 1.19 -6.81; Mo -0.12 3.77 -6.82; O 0.18 -0.01 7.82; Al 1.47 -3.99 6.60; Mo -0.11 -3.95 -6.81; Mo -3.75 -1.38 -6.81; Al -3.39 -1.88 6.89; Al 0.53 4.36 6.61; O -2.14 1.09 7.67; O -1.86 -1.60 7.76; Mo 4.44 -1.38 -6.81; O 2.70 -0.88 7.78; Mo -2.84 3.76 -6.81; O 0.69 -2.72 7.80; O -0.09 2.92 7.77; O 2.43 1.77 7.76; Mo -4.65 1.20 -6.80; Al 0.80 1.54 8.32; Al -0.95 -2.99 8.30; O -4.37 -0.62 7.73; O -2.51 3.89 7.65; Al -0.64 -5.75 6.84; Mo -0.10 -0.09 -9.04; O -1.59 -4.50 7.72; Al -3.75 0.91 8.29; O -4.58 2.32 7.73; Al 3.56 -2.32 8.30; Mo 2.62 -0.09 -9.04; Mo -1.00 2.48 -9.04; Mo 0.81 -2.66 -9.02; Mo -2.84 -0.09 -9.04; O -0.28 5.62 7.68; Mo 1.72 2.48 -9.04; Mo -1.92 -2.67 -9.04; Mo 3.54 -2.66 -9.04; Mo -3.74 2.47 -9.04; Mo 0.80 5.05 -9.03; Mo -1.01 -5.24 -9.04; Mo 0.07 -0.02 10.58; Mo 0.97 -2.61 10.55; Mo 2.82 -0.09 10.55; Mo -0.81 2.61 10.61; Mo -2.64 0.01 10.71; Mo 1.97 2.56 10.68; Mo -1.75 -2.54 10.79; Mo -0.98 -1.38 -11.25; Mo 0.82 1.19 -11.31; Mo 1.70 -1.37 -11.29; Mo -1.90 1.19 -11.30; Mo -3.56 2.59 10.66; Mo 3.71 -2.60 10.87; Mo 0.95 5.13 10.59; Mo -0.88 -5.14 10.60; Mo 3.53 1.18 -11.26; Mo -0.08 3.75 -11.27; Mo -3.75 -1.36 -11.25; Mo -0.10 -3.95 -11.29; Mo -2.86 3.74 -11.22; Mo 4.46 -1.35 -11.25; Mo -4.67 1.19 -11.31"}, "run_times": ["relaxations with the learned potential PET-MAD, which propose the guest's sites, 3 runs (128 to 150 atoms): 144 to 226 s each on 16 vCPUs (AMD EPYC).", "r²SCAN relaxation, 14 runs (128 to 151 atoms): 162 to 1,615 s each on 8 vCPUs (AMD EPYC, Intel Xeon).", "r²SCAN single point, with a search for lower electronic states, in the DFT code, 2 runs (128 to 150 atoms): 38 to 55 s each on one H200.", "r²SCAN single point, with a search for lower electronic states, in the DFT code, 9 runs (128 to 151 atoms): 454 to 2,071 s each on 16 vCPUs (AMD EPYC, Intel Xeon).", "PBEsol stresses of the perfect crystal, for its lattice, in the DFT code (1 atoms): 5 s on 16 vCPUs (AMD EPYC).", "PBEsol single point, with a search for lower electronic states, in the DFT code (128 atoms): 1,017 s on 16 vCPUs (Intel Xeon).", "PBEsol single point, with a search for lower electronic states, in the DFT code, 3 runs (128 to 150 atoms): 30 to 36 s each on one H200.", "RPBE stresses of the perfect crystal, for its lattice, in the DFT code (1 atoms): 4 s on 16 vCPUs (AMD EPYC).", "RPBE single point, with a search for lower electronic states, in the DFT code (128 atoms): 773 s on 16 vCPUs (Intel Xeon).", "RPBE single point, with a search for lower electronic states, in the DFT code, 3 runs (128 to 150 atoms): 22 to 30 s each on one H200.", "PBEsol single point, with a search for lower electronic states, in the DFT code, 2 runs (150 atoms): 32 s each on one H100.", "RPBE single point, with a search for lower electronic states, in the DFT code, 2 runs (150 atoms): 30 to 31 s each on one H100.", "r²SCAN relaxation (150 atoms): 20 s on one H200.", "r²SCAN relaxation, 4 runs (150 to 151 atoms): 15 to 26 s each on one H100.", "r²SCAN single point, with a search for lower electronic states, in the DFT code (150 atoms): 68 s on one H100."]}